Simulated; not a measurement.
{"formula": "MnAl2I4Br4", "space_group": "C2/m", "property": "refractive index and optical absorption", "method": {"name": "r²SCAN+U+rVV10 by independent particles, moved to HSE06's gap, without excitons, local fields, phonons or spin–orbit coupling", "program": "dft", "known_error": "We have no test on magnets, and in our tests on 54 other crystals with direct gaps over 1.2 eV, it missed the refractive index measured below the gap by 3% on average."}, "notes": ["In a magnet one shift for all transitions is crude, and those within an ion's own shell, which colour many such crystals, are missing. Local fields would lower the index and the absorption most for light polarised perpendicular to its chains. If p, d or f levels of I form a band edge, spin–orbit coupling mixes them, which can brighten a weak or forbidden transition, though not one that parity forbids.", "Spin–orbit coupling, which is left out, narrows the band gap by an estimated 0.08 eV, and may move the onsets by as much.", "The onsets share the error of HSE06's gap. We have no test on such magnets, and in our tests on 44 magnetic insulators of 3d metals HSE06 missed the measured gap by 0.7 eV on average.", "The remaining notes are on the crystal's structure and ground state.", "In our tests on five chlorides and bromides, the gap in r²SCAN with a U was up to 1.5 eV too narrow.", "r²SCAN+U+rVV10 can choose the wrong magnetic order, or give one to a crystal that really has none."], "caution": "The crystal's structure or ground state is in some doubt; see the notes after the results.", "values": {"refractive_index_at_long_wavelengths": 1.94, "electronic_permittivity": 3.76, "refractive_index_at_589_nm": 1.99, "refractive_index_at_589_nm_by_polarisation": {"at 44° from a": 1.94, "along b": 2.0, "at 39° from c": 2.03}, "birefringence_at_long_wavelengths": 0.076, "birefringence_at_589_nm": 0.087, "abbe_number": 25, "onset_of_direct_absorption_at_1_per_μm_eV": 4.4, "onset_above_band_gap_eV": 0.5, "onset_of_direct_absorption_at_10_per_μm_eV": 4.69, "direct_absorption_at_589_nm_per_μm": 0, "efficiency_of_an_ideal_solar_cell_0.5_μm_thick_by_direct_absorption_percent": 0.0}, "structure": {"cell": {"a": 13.934, "b": 8.36, "c": 6.607, "beta": 95.27}, "sites": [["Mn", "2a", 0, 0, 0], ["Al", "4i", 0.1796, 0, 0.6256], ["I", "8j", 0.0925, 0.2396, 0.7696], ["Br", "4i", 0.1651, 0, 0.271], ["Br", "4i", 0.3399, 0, 0.724]], "relaxed_in": "r²SCAN+U+rVV10 (U = 1.7 eV on Mn)", "starting_structure": "a calculated one from the Open Quantum Materials Database"}, "ground_state": {"method": "r²SCAN+U+rVV10", "program": "dft", "energy_above_hull_meV_per_atom": 9, "magnetic_order": "antiferromagnetic"}, "notes_on_the_results": {"notes": ["Every transition is moved up by 0.56 eV, which makes the least direct gap 4.01 eV, as in HSE06. The band gap in HSE06 is 3.90 eV, and without phonons nothing is absorbed between the two.", "The transition across r²SCAN+U+rVV10's least direct gap is forbidden or nearly so: its Kane energy 2|p|²/m is under 0.01 eV. The first transition at that point whose mean Kane energy is 1 eV or more lies 0.90 eV higher.", "Direct absorption that is under 1 per μm, but can still matter in a thick piece, begins at the least direct gap of 4.01 eV.", "The polarisations' onsets lie close together: their spread, from where one reaches 1 per μm to where all do, is 0.03 eV.", "Up to 11 eV, the mean ε₂, smoothed by 0.1 eV, has a peak of 6.7 at 7.8 eV.", "The remaining notes are on the crystal's structure and ground state.", "The crystal's relaxation moved far from the starting structure."]}, "run_times": {"this_property": ["HSE06 single point with band energies (22 atoms, 12 k-points, bands at 6 k-points, spin-polarised): 54 s on 32 vCPUs (Intel Xeon).", "r²SCAN+U+rVV10 single point with independent-particle optics (22 atoms, 64 k-points, 32-point k-mesh for the optics, 258 bands, k·p interpolation between the k-points, spin-polarised): 3.6 min on 16 vCPUs (Intel Xeon).", "r²SCAN+U+rVV10 single point with independent-particle optics (22 atoms, 64 k-points, 1 k-point for the optics, 63 empty bands, spin-polarised): 2.1 min on 16 vCPUs (Intel Xeon).", "Together these used 2.0 vCPU-hours."]}}